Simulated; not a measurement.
{"formula": "YH2", "space_group": "Fm-3m", "property": "electron–phonon coupling and superconductivity", "method": {"name": "Harmonic phonons and their coupling to the electrons by linear response in r²SCAN, without spin–orbit coupling, and then the isotropic Eliashberg equations, with an assumed μ* of 0.13, the conventional value (arXiv:cond-mat/9604124), which we take at the phonons' root mean square energy", "program": "dft", "known_error": "In our tests on 39 superconductors it gave 0.3 to 5.5 times the measured transition temperature, and typically 1.3 times, on 20 its λ was typically 1.5 times the value inferred from experiment, and a few metals that hardly superconduct, or don't, got transitions of up to 12 K."}, "notes": ["The mesh of phonons stands for a supercell 15 Å wide. The electrons' smearing of 0.4 eV, with which the phonons were calculated, can hide a weak charge-density wave. For the sums over the Fermi surface, the phonons and their coupling were interpolated onto a much denser mesh.", "A transition temperature of zero means that none was found down to 0.1 K."], "structure": {"cell": {"a": 5.201}, "sites": [["Y", "4a", 0, 0, 0], ["H", "8c", 0.25, 0.25, 0.25]], "relaxed_in": "r²SCAN", "starting_structure": "a measured one from the Crystallography Open Database"}, "values": {"electron_phonon_coupling_lambda": 0.3, "lambda_by_the_element_that_moves": {"Y": 0.23, "H": 0.07}, "three_lowest_branches_share_of_lambda_percent": 77, "most_strongly_coupled_share_of_the_zone_that_gives_half_of_lambda_percent": 35, "superconducting_temperature_K": 0.0, "superconducting_temperature_at_other_mu_star_K": {"0.10": 0.15, "0.16": 0}, "superconducting_temperature_anisotropic_K": 0.0, "sommerfeld_coefficient_with_phonon_enhancement_mJ_per_K2_per_mol_of_formula_units": 2.0, "states_of_both_spins_at_fermi_level_per_eV_per_atom": 0.22, "plasma_energy_eV": 4.7, "root_mean_square_fermi_speed_1e6_m_per_s": 0.69, "coupling_weighted_logarithmic_mean_phonon_energy_meV": 30, "coupling_weighted_root_mean_square_phonon_energy_meV": 64, "lambda_times_mean_square_phonon_energy_meV2": 1200, "phonon_energy_below_which_half_of_lambda_lies_meV": 20, "highest_phonon_energy_meV": 140}, "measured": ["Measured on YH2 (Fm-3m): plasma energy 4.45 eV (film, ellipsometry)."], "ground_state": {"method": "r²SCAN", "program": "dft", "energy_above_hull_meV_per_atom": 0, "magnetic_order": "none"}, "notes_on_the_results": {"notes": ["With an eighth of the points on the mesh for the Fermi surface, λ comes out within 1%. The full mesh's density of states is within 3% of the converged one. The phonons' own mesh wasn't refined."]}, "run_times": {"this_property": ["r²SCAN single point (3 atoms, 6×6×6 k-mesh): 6 s on 4 vCPUs (Intel Xeon).", "r²SCAN relaxation, 2 runs (3 atoms, 4 steps): 7 s (1,024 k-points) and 8 s (18×18×18 k-mesh) on 4 vCPUs (Intel Xeon).", "r²SCAN DFPT electron–phonon coupling with its ground state, Boltzmann resistivity and Eliashberg equations (3 atoms, 12×12×12 k-mesh, 4×4×4 q-mesh, 32×32×32 fine k- and q-mesh): 95 s on 16 vCPUs (Intel Xeon).", "Together these used 27 vCPU-minutes."]}}